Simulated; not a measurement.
{"formula": "Ac2Pu2O7", "space_group": "Fd-3m", "property": "relaxed structure and formation energy", "method": {"name": "r²SCAN", "program": "dft", "known_error": "On compounds of Pa to Cm in our tests, with or without rVV10, it missed over 50 measured formation enthalpies by 0.07 to 0.08 eV per atom and 147 volumes by 2.2% on average."}, "notes": ["A learned potential took the relaxation's first steps, and DFT finished it. No distortion of lower symmetry was looked for, except any that an order of spins or orbitals brings, so the crystal may be unstable against one.", "The values with spin–orbit coupling rest on a further run, with no atom moved and the spins started along c. All the others leave it out. With Pa to Cm we haven't tested the coupling's effect on the formation energy against measurement, and it can differ much between functionals and between programs.", "The hull is built from a list of measured and predicted phases of these elements, in the same method. Most of those were relaxed by a learned potential and then loosely by DFT, which in a few left the potential's cell as it was.", "In our tests the cohesive energies of Th to Cm missed by up to 1 eV per atom.", "The density takes Pu's mass number as 244.", "A label such as O1 counts that element's sites, in the structure's order.", "The formation energy is relative to fcc Ac, distorted δ-Pu (not its usual form, antiferromagnetic in r²SCAN, unlike the real metal) and O₂ molecules.", "Our list of phases has no other structure of this formula, so none was compared.", "A partly filled 5f shell has several states in r²SCAN, and a calculation can end in one that is up to 0.1 eV per atom above the lowest, with another gap and another ranking of the magnetic orders.", "The moments on plutonium are the spins alone, without the orbital moment, which opposes the spin and is usually as large or larger. The real moments on plutonium, and their order, may be quite different, or they may vanish.", "Actinium and plutonium have no stable isotopes, so this crystal is radioactive.", "With spin–orbit coupling a gap in r²SCAN is usually too narrow, so it needn't be nearer the real one than the gap without.", "r²SCAN can choose the wrong magnetic order, or give one to a crystal that really has none."], "caution": "Some of these results are doubtful; see the notes after them.", "values": {"formation_energy_eV_per_atom": -3.606, "energy_above_hull_meV_per_atom": 0, "cohesive_energy_eV_per_atom": 6.64, "band_gap_eV": 0.98, "gap_is_direct": true, "least_direct_gap_eV": 0.98, "density_g_per_cm3": 9.58, "volume_Å3_per_atom": 16.61, "magnetic_order": "ferrimagnetic", "kind_of_order_is_decided_in_this_method": false, "net_moment_μB_per_formula_unit": 4.0, "formation_energy_with_spin_orbit_eV_per_atom": -3.631, "band_gap_with_spin_orbit_eV": 0.73, "dimensions_of_bonding": 3, "is_polar": false, "nearest_neighbours_Å": {"Pu–O": 2.24, "Ac–O": 2.46}, "neighbours": {"Ac": "8 O (2 at 2.46 and 6 at 2.72 Å) [distorted AcO₈ cube]", "Pu": "6 O at 2.24 Å [PuO₆ octahedron, angles 81 to 99°]", "O1": "4 Ac at 2.46 Å", "O2": "2 Pu at 2.24 Å (127° apart) and 2 Ac at 2.72 Å"}, "lowest_mixture_of_other_formulas": [{"formula": "PuO2", "space_group": "Fm-3m", "share_of_atoms": 0.545, "formation_energy_eV_per_atom": -3.581, "structure_is_from": "the Materials Project"}, {"formula": "Ac2O3", "space_group": "P-3m1", "share_of_atoms": 0.455, "formation_energy_eV_per_atom": -3.6, "structure_is_from": "the Materials Project"}], "energy_above_that_mixture_meV_per_atom": -17}, "structure": {"origin_choice": 2, "cell": {"a": 11.349}, "sites": [["Ac", "16c", 0, 0, 0], ["Pu", "16d", 0.5, 0.5, 0.5], ["O", "8a", 0.125, 0.125, 0.125], ["O", "48f", 0.412, 0.125, 0.125]], "relaxed_in": "r²SCAN", "before_relaxation": {"source": "a calculated one from the Alexandria database", "space_group": "Fd-3m", "origin_choice": 2, "cell": {"a": 11.346}, "sites": [["Ac", "16c", 0, 0, 0], ["Pu", "16d", 0.5, 0.5, 0.5], ["O", "8a", 0.125, 0.125, 0.125], ["O", "48f", 0.4129, 0.125, 0.125]]}}, "notes_on_the_results": {"notes": ["Through its 8 O, Ac shares edges with 6 Ac and 6 Pu. Through its 6 O, Pu shares edges with 6 Ac, and corners with 6 Pu (Pu–O–Pu 127°).", "The relaxed crystal is itself among the listed phases, one from Alexandria.", "The magnetic order is undecided, since the lowest states are too close to rank with confidence.", "The gap depends on the order: in r²SCAN and on the same k-points, another state, with opposed spins and no net moment, has a gap that is 0.15 eV narrower.", "In its magnetic order, a distortion shifts atoms by up to 0.02 Å, which is averaged out in the structure that is given.", "The band gap is direct, at L. Both edges of the gap belong to the majority spin. The conduction bands are as low at Γ, to within 0.01 eV. r²SCAN puts the filled 5f levels of plutonium too high and the empty ones too low, so the real gap may be much wider than r²SCAN's, as it was by 1.5 to 2 eV in our tests of three dioxides."]}, "run_times": {"relaxation_and_ground_state": ["The learned potential PET-OMat, first guess at the structure, which DFT may not use (22 atoms): 9 s on 4 vCPUs (AMD EPYC).", "r²SCAN single point, 7 runs (22 atoms, spin-polarised): from 40 s (3×3×3 k-mesh) to 3.4 min (4×4×4 k-mesh, light settings) on 4 vCPUs (Intel Xeon), summing to 13 min.", "r²SCAN single point, 7 runs (spin-polarised): from 38 s (22 atoms, 4×4×4 k-mesh, light settings) to 2.6 min (44 atoms, 64 k-points) on 16 vCPUs (Intel Xeon), summing to 11 min.", "r²SCAN relaxation, 5 runs (spin-polarised): from 67 s (22 atoms, 4×4×4 k-mesh, 5 steps) to 9.1 min (44 atoms, 36 k-points, 8 steps) on 16 vCPUs (Intel Xeon), summing to 21 min.", "r²SCAN single point with band energies, 3 runs (22 atoms, spin-polarised): from 42 s (3×3×3 k-mesh, bands at 14 k-points) to 84 s (128 k-points, bands at 61 k-points) on 16 vCPUs (Intel Xeon), summing to 3.2 min.", "r²SCAN+SOC single point with band energies, 2 runs (22 atoms, 3×3×3 k-mesh): 6.4 min (bands at 14 k-points) and 28 min (with a search for the band edges over many further k-points) on 16 vCPUs (Intel Xeon).", "Together these used 20 vCPU-hours."]}}